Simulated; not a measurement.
{"formula": "YMn2Al2C", "space_group": "P4/mmm", "property": "electric field gradients and quadrupole couplings", "method": {"name": "r²SCAN", "program": "dft", "known_error": "In our tests on 74 crystals, none a known magnet or with a U, 83 quadrupole couplings lay typically 10% from the measured ones, but small ones can be far off, and in four salts with nearly degenerate d orbitals Fe's Mössbauer splittings were mostly 1.6 to 3 times too large."}, "notes": ["The gradients are for atoms at rest. Vzz is the tensor's principal value of largest size. A coupling is the size of eQVzz/h, for the isotope's tabulated quadrupole moment Q (Stone, IAEA, INDC(NDS)-0833, 2021).", "The gradients are those of the magnetic state, whose order, uneven filling of the orbitals or slight distortion can give a site a gradient or an asymmetry that the structure's symmetry forbids. Where it makes a site's atoms differ, the largest is given. An NQR line leaves out the hyperfine field of that order, which would split it.", "The remaining notes are on the crystal's structure and ground state.", "r²SCAN can give a metal moments that are too large, or that the real one lacks, and can choose the wrong order."], "caution": "Some of these results are doubtful; see the notes after them.", "structure": {"cell": {"a": 4.021, "c": 5.651}, "sites": [["Y", "1a", 0, 0, 0], ["Mn", "2e", 0, 0.5, 0.5], ["Al", "2h", 0.5, 0.5, 0.2234], ["C", "1b", 0, 0, 0.5]], "relaxed_in": "r²SCAN", "starting_structure": "a calculated one from the Alexandria database"}, "values": {"sites": {"Y": {"Vzz_1e21_V_per_m2": 0.3, "asymmetry": 0.0}, "Mn": {"Vzz_1e21_V_per_m2": -6.58, "asymmetry": 0.37, "isotope": "55Mn", "quadrupole_coupling_size_MHz": 52.5, "highest_NQR_line_MHz": 15.4}, "Al": {"Vzz_1e21_V_per_m2": -0.63, "asymmetry": 0.0, "Vzz_axis": "along c (towards a neighbouring Al)", "isotope": "27Al", "quadrupole_coupling_size_MHz": 2.24, "highest_NQR_line_MHz": 0.672}, "C": {"Vzz_1e21_V_per_m2": 3.4, "asymmetry": 0.0}}}, "ground_state": {"method": "r²SCAN", "program": "dft", "energy_above_hull_meV_per_atom": 101, "magnetic_order": "antiferromagnetic"}, "notes_on_the_results": {"notes": ["By Löwdin's projections, Al's p orbital along the axis of Vzz holds 0.82 electrons, and the two across it 0.84 each on average. These counts move charge from anions to cations, so they compare only between sites with like neighbours, and to about 0.03 electron. In our tests an imbalance of under 0.2 electron followed the gradient poorly.", "At Y, Mn and C, a coarser mesh of k-points may change the gradient by up to a quarter, or by 0.04 × 10²¹ V/m² where it is small."]}, "run_times": {"this_property": ["r²SCAN single point with electric field gradients, 2 runs (12 atoms, spin-polarised): 11 s (432 k-points) and 20 s (968 k-points) on 16 vCPUs (AMD EPYC).", "r²SCAN single point (12 atoms, 432 k-points, spin-polarised): 16 s on 16 vCPUs (AMD EPYC).", "Together these used 13 vCPU-minutes."]}}